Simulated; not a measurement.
{"formula": "Ba6Ag3N", "space_group": "P2_1/c", "property": "magnetic ground state among collinear orders", "method": {"name": "r²SCAN", "program": "dft", "known_error": "On metals with no moment on V to Ni or in an f shell in our tests, it told rightly whether a magnet has a net moment or is an antiferromagnet in 4 of 7, gave moments to 7 of 18 that have no magnetic order, and made weak magnets' moments several times too large. Its competing phases and elements may have used any of our builds. Put on one zero, their energies agreed within 0.13 meV per atom in nine of ten, but about one magnetic run in fifty ended in another state."}, "notes": ["This is the lowest state found from two collinear starts."], "caution": "Some of these results are doubtful; see the notes after them.", "structure": {"cell": {"a": 7.848, "b": 8.602, "c": 13.758, "beta": 123.72}, "sites": [["Ba", "4e", 0.1511, 0.1633, 0.4428], ["Ba", "4e", 0.2854, 0.7116, 0.4404], ["Ba", "4e", 0.3947, 0.0333, 0.2746], ["Ag", "2a", 0, 0, 0], ["Ag", "4e", 0.2048, 0.0989, 0.7484], ["N", "2d", 0.5, 0, 0.5]], "relaxed_in": "r²SCAN", "starting_structure": "a calculated one from the Alexandria database"}, "values": {"magnetic_order": "ferromagnetic", "kind_of_order_is_decided_in_this_method": false, "net_moment_μB_per_formula_unit": 0.4, "magnetisation_T": 0.012, "spin_polarisation_at_fermi_level_percent": -1}, "ground_state": {"method": "r²SCAN", "program": "dft", "energy_above_hull_meV_per_atom": 65}, "notes_on_the_results": {"notes": ["The polarisation is averaged over about 0.1 eV, and is negative since it favours the minority spin.", "The magnetic order is undecided, since no order with opposed spins was tried. The values are for parallel spins. The moment lies between the atoms. DFT often gives a metal weak moments that the real one lacks, so this one's may not be real."]}}